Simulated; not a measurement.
{"formula": "ThOS", "space_group": "P4/nmm", "property": "the gap, split-off energies, and Rashba and valley splittings of an insulator", "method": {"name": "a study of the band edges with spin–orbit coupling, starting from the crystal as relaxed in r²SCAN", "program": "dft", "settings": {"functional": "r2SCAN"}, "run_in": "r²SCAN with spin–orbit coupling", "as_run": ["The DFT code calculated the crystal again in r²SCAN with spin–orbit coupling, self-consistently and with no atom moved."], "in_general": "The DFT code finds the band edges self-consistently with spin–orbit coupling, on the ground state's structure. A Rashba or other linear coefficient is half the slope at which the spins' branches part, from where time reversal joins them. In r²SCAN, split-off energies lie typically 5% under the measurements in Carrier and Wei (arXiv:cond-mat/0403409). One giant Rashba splitting matches Sakano's photoemission (arXiv:1205.3005). The gaps are too narrow. The DFT code gives the levels and spins. Our own scripts take their differences and slopes, and take the crystal field out of a split-off energy by Hopfield's model."}, "notes": ["The DFT code calculated the crystal again in r²SCAN with spin–orbit coupling, self-consistently and with no atom moved.", "The crystal has an inversion, which with time reversal keeps every level twofold, so no band's spins are split."], "structure": {"origin_choice": 2, "cell": {"a": 3.977, "c": 6.772}, "sites": [["Th", "2c", 0.25, 0.25, 0.1995], ["O", "2a", 0.75, 0.25, 0], ["S", "2c", 0.25, 0.25, 0.6393]], "relaxed_in": "r²SCAN", "starting_structure": "a measured one from the Crystallography Open Database"}, "values": {"band_gap_with_spin–orbit_coupling_in_r²SCAN_in_eV": 1.41, "split-off_energy_of_the_valence_edge_in_r²SCAN_in_eV": 0.458, "spin_splitting_at_the_valence_edge_in_r²SCAN_in_meV": 0, "linear_coefficient_of_the_valence_edge's_spin_splitting_in_r²SCAN_in_eV_Å": 0, "share_of_Rashba's_pattern_in_the_valence_edge's_spins_in_r²SCAN_in_%": 0, "share_of_the_valence_edge's_spins_on_one_axis_in_r²SCAN_in_%": null, "overall_share_of_the_valence_edge's_spins_on_one_axis_in_r²SCAN_in_%": null, "split-off_energy_of_the_conduction_edge_in_r²SCAN_in_eV": null, "spin_splitting_at_the_conduction_edge_in_r²SCAN_in_meV": 0, "linear_coefficient_of_the_conduction_edge's_spin_splitting_in_r²SCAN_in_eV_Å": 0, "share_of_Rashba's_pattern_in_the_conduction_edge's_spins_in_r²SCAN_in_%": 0, "share_of_the_conduction_edge's_spins_on_one_axis_in_r²SCAN_in_%": null, "overall_share_of_the_conduction_edge's_spins_on_one_axis_in_r²SCAN_in_%": null, "valley_splitting_of_the_valence_edge_in_r²SCAN_in_meV": 0}, "notes_on_the_results": {"notes": ["Band gap with the coupling: 1.41 eV, direct, at Γ, against 1.53 eV without it.", "Without the coupling, the valence edge at Γ has three levels within 21 meV. With it, the second pair of levels there lies 24 meV lower than the first, and the third 471 meV lower. That fits one threefold level which the crystal field has split, with a split-off energy of 458 meV, though the levels' orbitals weren't examined.", "Without the coupling, the conduction edge isn't a threefold level that lies clear of the other bands, so it gets no split-off energy."]}, "run_times": {"this_calculation": ["r²SCAN+SOC single point with band energies (6 atoms, 96 k-points, with a search for the band edges over many further k-points): 7 s on 16 vCPUs (AMD EPYC)."]}}